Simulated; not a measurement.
{"formula": "AgMnIn4S8", "space_group": "R3m", "property": "band gap", "method": {"name": "HSE06, without phonons or spin–orbit coupling", "program": "dft", "known_error": "In our tests HSE06 and r²SCAN disagreed on which magnets are half-metals, as on Co₂MnSi and Co₂FeSi, and we have no test of one spin's gap against measurement."}, "notes": ["HSE06 exaggerates a metal's splitting of the spins, and can make a half-metal of one that really has no such gap, or no moments.", "The calculation keeps the crystal's symmetry, so it could miss a gap that needs orbitals or charges to order, or atoms to pair.", "The remaining notes are on the crystal's structure and ground state.", "Without a U, r²SCAN can turn an insulating sulfide or selenide with moments into a metal, as r²SCAN did GaV₄S₈ in our tests, though most such metals had no gap in HSE06 either.", "r²SCAN can give a metal moments that are too large, or that the real one lacks, and can choose the wrong order."], "caution": "The crystal's structure or ground state is in some doubt; see the notes after the results.", "values": {"band_gap_eV": 0.0, "gap_of_one_spin_eV": 1.49}, "structure": {"cell": {"a": 7.628, "c": 18.514}, "sites": [["Ag", "3a", 0, 0, 0], ["Mn", "3a", 0, 0, 0.3742], ["In", "3a", 0, 0, 0.7569], ["In", "9b", 0.16, 0.84, 0.2146], ["S", "3a", 0, 0, 0.1364], ["S", "3a", 0, 0, 0.6211], ["S", "9b", 0.1517, 0.8483, 0.4628], ["S", "9b", 0.1815, 0.8185, 0.9656]], "relaxed_in": "r²SCAN", "starting_structure": "a calculated one from the Alexandria database"}, "ground_state": {"method": "r²SCAN", "program": "dft", "energy_above_hull_meV_per_atom": 23, "band_gap_eV": 0.0, "magnetic_order": "ferromagnetic"}, "notes_on_the_results": {"notes": ["The valence and conduction bands overlap, by at least 0.33 eV.", "It is a half-metal in HSE06: the minority spin has a gap of 1.49 eV, with the Fermi level about 0.8 eV above the gap's lower edge.", "In r²SCAN it is a half-metal too.", "The remaining notes are on the crystal's structure and ground state.", "The Mn ions lie on a symmetry axis and, by a rough count from the net moment, may have their d level partly filled. Uniform strains that split it led to no clearly lower state, but no run started from a Jahn–Teller distortion that alternates from ion to ion. So r²SCAN could have missed a gap that needs such a distortion, or an order of the orbitals or charges."]}, "run_times": {"this_property": ["HSE06 single point with band energies (14 atoms, 4×4×4 k-mesh, bands at 4 k-points, spin-polarised): 5.8 min on 16 vCPUs (AMD EPYC).", "HSE06 single point with band energies (14 atoms, 4×4×4 k-mesh, bands at 4 k-points, spin-polarised): 3.4 min on 32 vCPUs (AMD EPYC).", "PBEsol+U single point, 2 runs (14 atoms, 2×2×2 k-mesh, spin-polarised): 9 s each on 4 vCPUs (AMD EPYC).", "PBEsol+U search for the lowest filling of the orbitals (14 atoms, 2×2×2 k-mesh, spin-polarised, light settings): 7 s on 4 vCPUs (AMD EPYC).", "Together these used 3.4 vCPU-hours."]}}